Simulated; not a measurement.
{"formula": "Ba2MoO3F4", "space_group": "Cc", "property": "electric field gradients and quadrupole couplings", "method": {"name": "r²SCAN", "program": "dft", "known_error": "In our tests on 74 crystals, 83 quadrupole couplings of various elements lay typically 10% from the measured ones, and within 25% four times in five, though small ones can be far off."}, "notes": ["The gradients are for atoms at rest. Vzz is the tensor's principal value of largest size. A coupling is the size of eQVzz/h, for the isotope's tabulated quadrupole moment Q (Stone, IAEA, INDC(NDS)-0833, 2021). A site's number counts its element's sites in the structure's order.", "The remaining notes are on the crystal's structure and ground state.", "In a wide-gap oxide of Ti, V, Nb, Ta, Mo or W, the gap in r²SCAN is typically 0 to 15% below the measured edge of absorption, by our tests."], "structure": {"cell": {"a": 11.421, "b": 9.428, "c": 7.198, "beta": 126.12}, "sites": [["Ba", "4a", 0, 0.1163, 0], ["Ba", "4a", 0.2072, 0.3214, 0.6803], ["Mo", "4a", 0.3839, 0.0343, 0.5581], ["O", "4a", 0.0587, 0.4085, 0.1787], ["O", "4a", 0.2834, 0.1823, 0.394], ["O", "4a", 0.3688, 0.061, 0.795], ["F", "4a", 0.0011, 0.1519, 0.3771], ["F", "4a", 0.1858, 0.0817, 0.8896], ["F", "4a", 0.3176, 0.464, 0.059], ["F", "4a", 0.4613, 0.1675, 0.1899]], "relaxed_in": "r²SCAN", "starting_structure": "a calculated one from the Materials Project"}, "values": {"sites": {"Ba1": {"Vzz_1e21_V_per_m2": -8.34, "asymmetry": 0.36, "isotope": "137Ba", "quadrupole_coupling_size_MHz": 47.6, "highest_NQR_line_MHz": 24.3}, "Ba2": {"Vzz_1e21_V_per_m2": -11.3, "asymmetry": 0.69, "isotope": "137Ba", "quadrupole_coupling_size_MHz": 64.5, "highest_NQR_line_MHz": 34.7}, "Mo": {"Vzz_1e21_V_per_m2": 5.49, "asymmetry": 0.08, "isotope": "95Mo", "quadrupole_coupling_size_MHz": 2.92, "highest_NQR_line_MHz": 0.874}, "O1": {"Vzz_1e21_V_per_m2": 2.56, "asymmetry": 0.79, "Vzz_axis": "at 76° to its shortest bond (to Mo)", "isotope": "17O", "quadrupole_coupling_size_MHz": 1.58, "highest_NQR_line_MHz": 0.434}, "O2": {"Vzz_1e21_V_per_m2": 3.16, "asymmetry": 0.47, "Vzz_axis": "at 74° to its shortest bond (to Mo)", "isotope": "17O", "quadrupole_coupling_size_MHz": 1.95, "highest_NQR_line_MHz": 0.563}, "O3": {"Vzz_1e21_V_per_m2": 4.28, "asymmetry": 0.34, "Vzz_axis": "along c (towards a neighbouring Mo)", "isotope": "17O", "quadrupole_coupling_size_MHz": 2.65, "highest_NQR_line_MHz": 0.777}, "F1": {"Vzz_1e21_V_per_m2": -1.12, "asymmetry": 0.27}, "F2": {"Vzz_1e21_V_per_m2": 5.56, "asymmetry": 0.09}, "F3": {"Vzz_1e21_V_per_m2": 1.72, "asymmetry": 0.44}, "F4": {"Vzz_1e21_V_per_m2": 6.57, "asymmetry": 0.2}}}, "ground_state": {"method": "r²SCAN", "program": "dft", "energy_above_hull_meV_per_atom": 0, "magnetic_order": "none"}, "notes_on_the_results": {"notes": ["By Löwdin's projections, O1's p orbital along the axis of Vzz holds 1.52 electrons, and the two across it 1.57 each on average; O2's p orbital along the axis of Vzz holds 1.53 electrons, and the two across it 1.59 each on average; O3's p orbital along the axis of Vzz holds 1.54 electrons, and the two across it 1.66 each on average. These counts move charge from anions to cations, so they compare only between sites with like neighbours, and to about 0.03 electron. In our tests an imbalance of under 0.2 electron followed the gradient poorly."]}, "run_times": {"this_property": ["r²SCAN single point with electric field gradients (20 atoms, 140 k-points): 14 s on 16 vCPUs (AMD EPYC).", "r²SCAN single point (20 atoms, 140 k-points): 19 s on 16 vCPUs (AMD EPYC).", "Together these used 8.8 vCPU-minutes."]}}